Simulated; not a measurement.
{"formula": "PdCrSnO6", "space_group": "P4_2nm", "property": "lattice thermal conductivity", "of": {"temperature_K": 600}, "method": {"name": "the phonons' Boltzmann equation with three-phonon, four-phonon and isotope scattering but none by spins, and wave-like tunnelling between branches, on forces from r²SCAN", "program": "The DFT code, phono3py 4.13 and FourPhonon 1.3, with our own scripts for the force constants", "known_error": "In our test of r²SCAN near 300 K on 44 crystals that are bonded in three dimensions, it lay typically 13% above single crystals' measured values and 50% above polycrystals', and one in ten was off by a factor of 2. None of those was a metal or a magnet, or held hydrogen."}, "notes": ["The crystal is taken as perfectly ordered, and any mixing of its elements on one kind of site, as in a solid solution, would usually lower the conductivity, and greatly if their masses differ widely.", "The conductivity is a mean over directions, for the perfect lattice as it is at 0 K, whether or not that survives to this temperature.", "The force constants were fitted to the forces in 40 randomly displaced supercells, with Born charges found by perturbation theory with PBEsol+U, on the crystal as relaxed in that, with a U of 2.8 eV on Cr.", "The forces are those of the antiferromagnetic state that was calculated, at 0 K. Heat that the spins carry is left out, and so is their scattering of phonons. That scattering would lower the lattice's part, above all where the spins are disordered. In our test at 300 K, MnF₂, MnO and MnTe, and NiO and Fe₂O₃ with a U, came out at 0.7 to 1.4 times their measured conductivities, but Cr₂O₃ at 3.4 times.", "The strongest bonds set the cubic forces' share, which says little of a loosely held atom.", "The carriers' medians are weighted by the heat that each mode carries, and that of the free path needn't be the product of the other two. These medians follow whichever modes still carry the heat, so more scattering can raise them.", "Branches are counted from the lowest at each wavevector.", "The phonons' mesh has 405 wavevectors, and a listed mode's share of the heat is that of all its equivalent wavevectors together. The modes nearest Γ also stand for the longer waves that the mesh misses, so their shares, and those of the lowest frequencies, depend on the mesh.", "Tunnelling between branches is in the conductivity, and is left out of the shares of the heat and of the medians.", "The heat capacity and the diffusivity too are the vibrations' alone.", "Wavevectors q are in the reciprocal axes of the conventional cell.", "The values leave out spin–orbit coupling.", "The remaining notes are on the crystal's structure and ground state.", "r²SCAN can choose the wrong magnetic order, or give one to a crystal that really has none."], "caution": "The crystal's structure or ground state is in some doubt; see the notes after the results.", "structure": {"cell": {"a": 4.562, "c": 9.26}, "sites": [["Pd", "2a", 0, 0, 0], ["Cr", "2a", 0, 0, 0.3348], ["Sn", "2a", 0, 0, 0.6662], ["O", "4c", 0.185, 0.185, 0.1728], ["O", "4c", 0.1931, 0.1931, 0.4927], ["O", "4c", 0.2049, 0.2049, 0.8359]], "relaxed_in": "r²SCAN", "starting_structure": "a calculated one from the Alexandria database"}, "values": {"conductivity_W_per_m_K": 7.9, "conductivity_by_axis_W_per_m_K": {"a": 7.7, "b": 7.7, "c": 8.2}, "isotopically_pure_conductivity_W_per_m_K": 8.0, "conductivity_in_100_nm_grains_W_per_m_K": 5.9, "conductivity_by_axis_within_one_100_nm_grain_W_per_m_K": {"a": 6.0, "b": 6.0, "c": 5.5}, "frequency_below_which_heat_is_carried_in_100_nm_grains_cm-1": {"50%": 106, "90%": 241}, "percent_of_heat_by_the_lowest_three_branches_in_100_nm_grains": 60, "lattice_thermal_diffusivity_mm2_per_s": 2.2, "isochoric_heat_capacity_MJ_per_m3_K": 3.53, "heat_carriers": {"median_free_path_nm": 24, "median_speed_km_per_s": 3.7, "median_lifetime_ps": 5.7, "percent_of_heat_capacity_that_carries_half_the_heat": 0.97}, "frequency_below_which_heat_is_carried_cm-1": {"50%": 91, "90%": 212}, "percent_of_heat_by_frequency_cm-1": {"0 to 50": 14, "50 to 100": 42, "100 to 150": 26, "150 to 200": 7, "200 to 250": 4, "250 to 300": 3, "over 300": 4}, "percent_of_heat_by_branch": {"1": 28, "2": 19, "3": 22, "4": 6, "5": 8, "6": 2, "7 to 54": 16}, "modes_that_carry_the_most_heat": [{"branch": 3, "at": "q = (0, 0, 1/5)", "equivalent_wavevectors": 2, "frequency_cm-1": 61, "speed_km_per_s": 8.3, "lifetime_ps": 36, "percent_of_heat": 6.2}, {"branch": 3, "at": "q = (1/9, 0, 1/5)", "equivalent_wavevectors": 8, "frequency_cm-1": 79, "speed_km_per_s": 7.0, "lifetime_ps": 8.9, "percent_of_heat": 4.1}, {"branch": 3, "at": "q = (1/9, 0, 0)", "equivalent_wavevectors": 4, "frequency_cm-1": 52, "speed_km_per_s": 6.3, "lifetime_ps": 15, "percent_of_heat": 3.4}, {"branch": 1, "at": "q = (1/9, 0, 1/5)", "equivalent_wavevectors": 8, "frequency_cm-1": 40, "speed_km_per_s": 3.7, "lifetime_ps": 25, "percent_of_heat": 3.2}, {"branch": 1, "at": "q = (1/9, 0, 0)", "equivalent_wavevectors": 4, "frequency_cm-1": 31, "speed_km_per_s": 3.8, "lifetime_ps": 33, "percent_of_heat": 2.7}, {"branch": 1, "at": "q = (2/9, 1/9, 1/5)", "equivalent_wavevectors": 16, "frequency_cm-1": 62, "speed_km_per_s": 4.3, "lifetime_ps": 8.9, "percent_of_heat": 2.3}, {"branch": 1, "at": "q = (2/9, 1/9, 0)", "equivalent_wavevectors": 8, "frequency_cm-1": 61, "speed_km_per_s": 6.1, "lifetime_ps": 8.1, "percent_of_heat": 2.2}, {"branch": 2, "at": "q = (1/9, 1/9, 1/5)", "equivalent_wavevectors": 8, "frequency_cm-1": 61, "speed_km_per_s": 4.5, "lifetime_ps": 12, "percent_of_heat": 2.1}], "heat_capacity_weighted_anharmonic_linewidth_percent_of_frequency": 2.4, "cubic_forces_at_classical_thermal_displacements_percent_of_harmonic": 19, "four_phonon_percent_of_heat_carrying_phonons_scattering": 6, "tunnelling_percent_of_conductivity": 9}, "ground_state": {"method": "r²SCAN", "program": "dft", "energy_above_hull_meV_per_atom": 69, "magnetic_order": "antiferromagnetic"}, "notes_on_the_results": {"notes": ["The conductivity would be 6% higher without four-phonon scattering, and unchanged in the relaxation-time approximation.", "Our own correction for the longest sound waves, which phono3py's mesh samples poorly, gives 12% of the conductivity.", "The grains' walls are taken to scatter every phonon. The conductivity in grains includes 0.71 W/(m K) of tunnelling, which was calculated again with the walls' scattering added to the modes' widths. The values by axis within one grain include tunnelling.", "Tunnelling isn't calculated again for the mean values without four-phonon scattering and with one isotope of each element, but is held at 0.71 W/(m K).", "By the fitted force constants, the lowest optical mode at Γ is 108 cm⁻¹, moving the atoms mostly perpendicular to c, with 75% of its kinetic energy on Sn; and the lowest mode of the waves that double the cell, at Z, is 58 cm⁻¹, moving the atoms mostly perpendicular to c, with 43% of its kinetic energy on Sn, 23% on Pd, 20% on O and 14% on Cr. A mode can be low because its atoms are heavy, so these shares needn't show which atom is held most loosely.", "A separate calculation of its harmonic spectrum, by frozen waves, found no imaginary mode at its own wavevectors.", "The remaining notes are on the crystal's structure and ground state.", "Without a U, the gap in r²SCAN of a compound with moments on an open d shell can be several times too narrow."]}, "run_times": {"this_property": ["Drawing of randomly displaced supercells: 4 s on 4 vCPUs (AMD EPYC).", "r²SCAN single point, 44 runs (spin-polarised): from 55 s (108 atoms, 6 k-points) to 5.8 min (180 atoms, 12 k-points) on 16 vCPUs (AMD EPYC), summing to 82 min.", "PBEsol+U single point, 5 runs (36 atoms, 32 k-points, spin-polarised): 24 to 46 s each on 4 vCPUs (AMD EPYC), summing to 3.0 min.", "PBEsol+U single point, 2 runs (36 atoms, spin-polarised): 20 s (128 k-points) and 22 s (100 k-points) on 16 vCPUs (AMD EPYC).", "PBEsol+U search for the lowest filling of the orbitals (36 atoms, 9 k-points, spin-polarised, light settings): 97 s on 4 vCPUs (AMD EPYC).", "PBEsol+U relaxation (36 atoms, 75 k-points, spin-polarised, 6 steps): 31 s on 16 vCPUs (AMD EPYC).", "PBEsol+U single point with band energies, 2 runs (36 atoms, 100 k-points, spin-polarised): 36 s (bands at 20 k-points) and 49 s (bands at 39 k-points) on 16 vCPUs (AMD EPYC).", "PBEsol+U DFPT permittivity and Born charges with their ground state (36 atoms, 100 k-points, further k-points of its own for the field's response, spin-polarised): 2.3 min on 16 vCPUs (AMD EPYC).", "phono3py and FourPhonon, phonon Boltzmann transport with three-phonon scattering and randomly sampled four-phonon processes, after a fit of force constants to given forces (18 atoms, 405 three-phonon q-points): 2.6 min on 16 vCPUs (AMD EPYC).", "Together these used 24 vCPU-hours."]}}